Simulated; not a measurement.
{"formula": "Y2Pd3Ga4Al", "space_group": "P-4m2", "property": "orbital make-up of the electronic states", "method": {"name": "r²SCAN, with Löwdin's projections of the states", "program": "our DFT code", "known_error": "In our tests on 61 crystals, our DFT code and VASP agreed within 0.05 eV on a centre and 1 point on a share nine times in ten, but another choice of orbitals often changes a share by 10 to 60% of itself, and typically moves a centre by 0.1 eV, or by 0.3 for an early metal's d and 0.7 for a metal's p."}, "notes": ["Our DFT code projects the states on free atoms' orbitals, made orthogonal by Löwdin's method, and our own script averages over energy, so counts and shares are approximate.", "A shell's centre is the mean energy of the middle 80% of its filled states, over all its element's atoms, and its marks are the means around their 10% and 90% points. Its count includes its share of the bonds, so a formally empty shell has one too.", "Energies are from the Fermi level, and states are counted down to −12 eV, or −17 for Y 4d, Ga 4s, Ga 4p and Al 3p. A shell may have gaps between its marks, so its centre is a mean and needn't be a level. Weight in a distant band can pull a mark far out, and the centre too.", "Densities of states are of both spins, and are converged to about 5%, except beside narrow peaks and in dips. Those at the Fermi level are averaged over about 0.1 eV, so beside a steep edge they take in its tail.", "The rest of the states lies in shells that aren't named, such as most elements' outer s, or in no orbital, as between the atoms. Most metals' empty p shells aren't projected on, so their neighbours' counts and shares take in part of that weight.", "The d shell of Y is wide enough to take in part of the neighbours' states, so its weight in the filled states and at the Fermi level can be too high."], "values": {"filled_shells": {"Y 4d": {"electrons_per_atom": 1.9, "centre_eV": -2.31, "lower_mark_eV": -6.6, "upper_mark_eV": -0.3}, "Pd 4d": {"electrons_per_atom": 9.2, "centre_eV": -3.63, "lower_mark_eV": -5.0, "upper_mark_eV": -2.1}, "Ga 4s": {"electrons_per_atom": 1.1, "centre_eV": -6.88, "lower_mark_eV": -9.2, "upper_mark_eV": -1.9}, "Ga 4p": {"electrons_per_atom": 2.3, "centre_eV": -2.99, "lower_mark_eV": -6.7, "upper_mark_eV": -0.5}, "Al 3p": {"electrons_per_atom": 2.2, "centre_eV": -3.66, "lower_mark_eV": -7.7, "upper_mark_eV": -0.7}}, "states_at_the_fermi_level_per_eV_per_atom": 0.51, "mean_states_per_eV_per_atom_in_ranges_from_the_fermi_level": {"−1.5 to 0 eV": 0.5, "−0.3 to 0 eV": 0.5, "0 to 0.3 eV": 0.46, "0 to 1.5 eV": 0.36}, "shares_at_the_fermi_level_percent": {"Ga 4p": 40, "Y 4d": 32, "Pd 4d": 15, "Al 3p": 5, "Ga 4s": 3, "the rest": 6}, "states_at_the_fermi_level_per_eV_per_atom_of_its_element": {"Y 4d": 0.8, "Pd 4d": 0.25, "Ga 4s": 0.038, "Ga 4p": 0.51, "Al 3p": 0.23}}, "structure": {"cell": {"a": 4.106, "c": 10.899}, "sites": [["Y", "2g", 0, 0.5, 0.2528], ["Pd", "1a", 0, 0, 0], ["Pd", "2g", 0, 0.5, 0.6339], ["Ga", "1c", 0.5, 0.5, 0.5], ["Ga", "1d", 0, 0, 0.5], ["Ga", "2g", 0, 0.5, 0.8583], ["Al", "1b", 0.5, 0.5, 0]], "relaxed_in": "r²SCAN", "starting_structure": "a calculated one from the Alexandria database"}, "ground_state": {"method": "r²SCAN", "program": "our DFT code", "energy_above_hull_meV_per_atom": 76, "magnetic_order": "none"}, "notes_on_the_results": {"notes": ["Within 1.5 eV of the Fermi level the density of states, per eV and atom and averaged over about 0.1 eV, is highest (0.55) at −0.95 eV. Within 1.5 eV of the Fermi level it is lowest (0.21) at +1.40 eV."]}, "run_times": {"this_property": ["Our DFT code, r²SCAN single point with density of states (10 atoms, 324 k-points, 1,536-point k-mesh for the density of states): 48 s on 16 vCPUs (Intel Xeon)."]}}